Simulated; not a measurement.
{"formula": "Hf2Nb4Ga3C3", "space_group": "C2/c", "property": "Bader charges", "method": {"name": "r²SCAN, with Bader's analysis of the density", "program": "our DFT code", "known_error": "In our tests on over 100 crystals, our DFT code's and VASP's mean charges of an element differed by 0.01 e in the median, and by about 0.3 e at most, in perchlorates, where our DFT code's match a calculation with all the electrons."}, "notes": ["A Bader charge is not an oxidation state: in a salt it's usually smaller, and in an alloy it also counts how the atoms share the space.", "Our own script averages the atoms' charges, and gives any maximum of the density on a bond between two like atoms of a non-metal or metalloid to those atoms.", "Electrons between the atoms, as in an electride, count as an atom's unless the density has a maximum there.", "The values leave out spin–orbit coupling."], "structure": {"cell": {"a": 9.506, "b": 5.489, "c": 14.088, "beta": 103.06}, "sites": [["Hf", "8f", 0.0491, 0.082, 0.9022], ["Nb", "8f", 0.1122, 0.4135, 0.0868], ["Nb", "8f", 0.2224, 0.418, 0.4132], ["Ga", "4e", 0, 0.5488, 0.25], ["Ga", "8f", 0.1846, 0.1001, 0.2509], ["C", "4c", 0.25, 0.25, 0], ["C", "8f", 0.0834, 0.2499, 0.5001]], "relaxed_in": "r²SCAN", "starting_structure": "a calculated one from the Open Quantum Materials Database"}, "values": {"mean_charges_e": {"Hf": 1.66, "Nb": 1.27, "Ga": -0.82, "C": -1.98}, "mean_basin_volumes_Å3": {"Hf": 13.4, "Nb": 13.8, "Ga": 20.4, "C": 11.9}}, "ground_state": {"method": "r²SCAN", "program": "our DFT code", "energy_above_hull_meV_per_atom": 1, "magnetic_order": "none"}, "run_times": {"this_property": ["Our DFT code, r²SCAN single point with Bader charges (24 atoms, 243 k-points): 63 s on 16 vCPUs (Intel Xeon)."]}}